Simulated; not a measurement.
{"formula": "Cu3O2(PO4)", "space_group": "Cmc2_1", "property": "refractive index and optical absorption", "method": {"name": "r²SCAN by independent particles, moved to HSE06's gap, without excitons, local fields, phonons or spin–orbit coupling", "program": "dft", "known_error": "We have no test on magnets, and in our tests on 54 other crystals with direct gaps over 1.2 eV, it missed the refractive index measured below the gap by 3% on average."}, "notes": ["The onsets share the error of HSE06's gap. In our tests on nine magnetic oxides of copper, HSE06's gap was always wider than the measured one, by 1.4 eV on average.", "The remaining notes are on the crystal's structure and ground state.", "r²SCAN can choose the wrong magnetic order, or give one to a crystal that really has none."], "caution": "Some of these results are doubtful; see the notes after them.", "values": {"refractive_index_at_long_wavelengths": 2.23, "electronic_permittivity": 4.99, "refractive_index_at_589_nm": 2.52, "refractive_index_at_589_nm_by_polarisation": {"along a": 2.69, "along b": 2.15, "along c": 2.67}, "birefringence_at_long_wavelengths": 0.421, "birefringence_at_589_nm": 0.537, "abbe_number": null, "onset_of_direct_absorption_at_1_per_μm_eV": 2.66, "onset_above_band_gap_eV": 0.17, "onset_of_direct_absorption_at_10_per_μm_eV": 2.7, "direct_absorption_at_589_nm_per_μm": 0, "efficiency_of_an_ideal_solar_cell_0.5_μm_thick_by_direct_absorption_percent": 8.9}, "structure": {"cell": {"a": 7.934, "b": 11.407, "c": 5.094}, "sites": [["Cu", "4a", 0, 0.012, 0], ["Cu", "8b", 0.1871, 0.3755, 0.1061], ["P", "4a", 0, 0.3013, 0.5557], ["O", "4a", 0, 0.3293, 0.8549], ["O", "4a", 0, 0.4138, 0.3742], ["O", "8b", 0.1594, 0.2364, 0.4715], ["O", "8b", 0.1604, 0.0139, 0.7471]], "relaxed_in": "r²SCAN", "starting_structure": "a calculated one from the Alexandria database"}, "ground_state": {"method": "r²SCAN", "program": "dft", "energy_above_hull_meV_per_atom": 72, "magnetic_order": "antiferromagnetic"}, "notes_on_the_results": {"notes": ["Every transition is moved up by 1.65 eV, which makes the least direct gap 2.66 eV, as in HSE06. The band gap in HSE06 is 2.49 eV, and without phonons nothing is absorbed between the two.", "The transition across r²SCAN's least direct gap is forbidden or nearly so: its Kane energy 2|p|²/m is under 0.01 eV. No transition at that point up to 3.0 eV higher has a mean Kane energy of 1 eV. But absorption is strong just above that gap, so the transition across the least direct gap doesn't describe the edge.", "Up to 10 eV, the mean ε₂, smoothed by 0.1 eV, has peaks of 6.7 at 3.4 eV and 1.6 at 6.9 eV.", "The mean index rises by 0.4582 from 656 to 486 nm, for an Abbe number of 3.3, which doesn't count, since the crystal absorbs at or near those wavelengths.", "Sunlight (AM1.5G) offers 6.3 mA/cm² above the band gap of 2.49 eV, of which a film 500 nm thick on a mirror, with no reflection at its front, absorbs 4.4 by direct transitions. With only the radiative loss of a perfect absorber with that gap, a film's efficiency would be 8.9%. That is as uncertain as the absorption near the edge.", "The shift exceeds the gap that it corrects, so the strength of the absorption near the edge is uncertain. Where that absorption is strong, the index is uncertain too, even at long wavelengths. In a magnet one shift for all transitions is crude, and those within an ion's own shell, which colour many such crystals, are missing. Local fields, which are strong in a molecule or a molecular ion, would lower the index most along its bonds, and can halve the birefringence.", "The remaining notes are on the crystal's structure and ground state.", "Without a U, the gap in r²SCAN of a compound with moments on an open d shell can be several times too narrow."]}, "run_times": {"this_property": ["HSE06 single point with band energies (40 atoms, 16 k-points, bands at 7 k-points, spin-polarised): 2.0 min on 32 vCPUs (AMD EPYC).", "r²SCAN single point with independent-particle optics (40 atoms, 96 k-points, 48-point k-mesh for the optics, 302 bands, k·p interpolation between the k-points, spin-polarised): 2.4 min on 16 vCPUs (AMD EPYC).", "r²SCAN single point with independent-particle optics (40 atoms, 96 k-points, 1 k-point for the optics, 50 empty bands, spin-polarised): 95 s on 16 vCPUs (AMD EPYC).", "Together these used 2.1 vCPU-hours."]}}